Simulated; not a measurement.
{"property": "hyperfine couplings of a paramagnetic defect, as ESR and ENDOR would see them", "host": "wurtzite AlN", "formula": "AlN", "defect": "Re on a site of Al", "symbol": "Re_Al", "charge": 3, "spin_S": "1/2", "method": "Every coupling is calculated by DFT, and not measured, in the plane-wave PAW program VASP 6.6.1 (a patched build), with the tensors as in Szász, Hornos, Marsman and Gali (Phys. Rev. B 88, 075202). Each is under its method's name: the screened hybrid HSE06; DD-PBE0, an unscreened hybrid with a share of 1/ε∞ = 0.236 of exact exchange (with ε∞ from r²SCAN in our DFT code); the meta-GGA r²SCAN; or the GGA PBEsol. With less exact exchange a trapped carrier tends to spread further. The cell has 160 sites, on r²SCAN's lattice from our DFT code, with the Γ point alone, a cutoff of 400 eV and the PAW files Al_GW, N and Re_pv. The starting structure and the spin came from an earlier search over sites, shapes and spins, in r²SCAN and HSE06 in our DFT code. HSE06 relaxed it at that spin, aiming at forces under 0.05 eV/Å. Each method was then made self-consistent at that one structure and spin, from HSE06's orbitals. To show the one k-point's error, which is probably smaller in the hybrids, PBEsol was also run on a 2×2×2 Monkhorst–Pack mesh. The contact term includes VASP's perturbative term for the core's polarisation at N and Re, which VASP finds with a GGA's potential in every method. It leaves out the frozen core's polarisation at Al. No quadrupole coupling is given for Re, as the field gradient there depends too much on the PAW file or on spin–orbit coupling. The calculation is scalar-relativistic, with no spin–orbit coupling, and so has no g shift and no orbital term. It has no vibrations either. Nuclear spins, moments and abundances are from EasySpin's table, after Stone (IAEA INDC(NDS)-0658 and 0650).", "lab_check": "For transition-metal guests' own nuclei, the method missed its check against 28 measured couplings: HSE06's median error in a coupling's size was 39%, with 8 within 30%. DD-PBE0's was 39%, r²SCAN's 51% and PBEsol's 48%. Even the 16 d³ and d⁵ ions of V to Fe, which have little orbital moment, were all too small in size in HSE06, by 30 to 57%. The 5 d⁷ and d⁸ ions of Co, Ni and Cu, whose orbital term is left out, were all too large, by 15 to 216%. For nuclei other than transition-metal guests' own, the method passed its check against 73 measured couplings of 45 centres: HSE06's median error in a coupling's size was 7%, with 65 within 30%. DD-PBE0's was 7%, r²SCAN's 10% and PBEsol's 19%. HSE06's median error in 16 measured quadrupole couplings' sizes was 8%, and 58 of 71 centres had the point group of their source's model. Signs weren't checked, and many of the measured values were read from abstracts or from others' tables. Another 8 measured centres have no finished calculation.", "known_error": "In tests in HSE06 on a few centres, the largest coupling of the atom with the most spin changed by up to 7% in a cell twice as large (5 centres, in SiC, AlN, Si₃N₄ and HfO₂), by up to 3% with a higher cutoff and finer grids (9 centres), and by under 1% when relaxed further (10). In the first two of those tests, weaker couplings changed by up to 11% and 6%. All of those were at the Γ point. For five more centres in smaller cells of InGaZnO₄, In₂O₃ and ZnO, three of them at a mean-value point, the higher cutoff and finer grids changed none by over 4%. In narrower gaps the spin reaches further, and the errors are larger: for Se⁺ in Si, in PBEsol, 512 sites on a mesh changed the nearest Si's coupling by about 20%, and a weaker one by over a factor of two. Each PAW file was tested on a few small radicals or free ions, against all-electron X2C in PySCF in the same functional, with the coupling's operator by our own code. Each isotope below has VASP's error in a for the worst test with s-like spin, and for the worst with pure p or d spin, whose a comes from polarisation alone, where there was such a test. Those errors are percentages of the all-electron HSE06 value, and a positive one lies on the side away from zero. With p or d spin, much of r²SCAN's and PBEsol's difference from HSE06 in a is this error in the core's treatment, so b and the atoms' spins compare the functionals more fairly. The field gradients weren't tested in that way. Quadrupole couplings of B, Zn, Ga, Ge and In may be somewhat off. Searching 47 defects again, with three times the random moves, found a state that was over 0.1 eV lower at 5 of their 154 stable charges (3%), all in oxides.", "definitions": "Couplings are for H = S·A·I, with the state's whole spin S, and include the sign of the isotope's magnetic moment. The isotropic part a is the contact term. The axial part b is half of the dipolar principal value of largest size, so an axial tensor has a + 2b along its axis and a − b across it. At g = 2, 28.0 MHz splits a line by 1 mT. Vzz is the electric field gradient's principal value of largest size, and η is |Vxx − Vyy|/|Vzz|. In the methods other than HSE06, b and Vzz are from the principal values whose axes lie nearest to HSE06's. An atom's spin is the net spin, in electrons, of all the space that is nearer to it than to any other atom, so a vacancy's is shared among its neighbours. The parts by angular momentum are those within its PAW sphere, which misses much of a diffuse orbital and can take in some of a neighbour's. Places are in Å from the defect's middle. They and the axes are in the Cartesian frame of the primitive cell below. A small v is a vacancy.", "notes": ["Spin lies in the d shell of Re. Except in high-spin d⁵ and octahedral d³, the missing orbital term can change its couplings by up to a factor of three, or even their sign.", "No a is given for Re. ", "Re's b may be too large, through its PAW file.", "The quadrupole coupling of Al may be somewhat too small, through its PAW file."], "structure_in_HSE06": {"in_words": "One Re lies on a 4-fold site of Al, with 4 N at 1.85 to 1.89 Å.", "atoms_as_element_x_y_z_spin": ["Re 0.00 0.00 0.00 0.67", "N 1.52 -0.94 -0.47 0.04", "N -0.06 1.79 -0.48 0.04", "N -1.57 -0.89 -0.53 0.08", "N -0.02 -0.01 1.89 0.08"]}, "spin_on_all_atoms_by_element": {"HSE06": {"Al": 0.08, "N": 0.25, "Re": 0.67}, "DD-PBE0": {"Al": 0.08, "N": 0.25, "Re": 0.67}, "r²SCAN": {"Al": 0.09, "N": 0.27, "Re": 0.65}, "PBEsol": {"Al": 0.1, "N": 0.3, "Re": 0.6}, "PBEsol on the mesh": {"Al": 0.1, "N": 0.3, "Re": 0.6}}, "isotopes": {"¹⁸⁷Re": {"I": "5/2", "γ/2π_MHz/T": 9.817, "Q_barn": 2.07, "natural_abundance_percent": 62.6, "tests_on_radicals": {"with pure d spin": {"all_electron_a_in_HSE06_MHz": -1908, "VASP's_error_percent": {"HSE06": -3, "r²SCAN": 2, "PBEsol": 18}}}}, "²⁷Al": {"I": "5/2", "γ/2π_MHz/T": 11.103, "Q_barn": 0.1466, "natural_abundance_percent": 100.0, "tests_on_radicals": {"with s-like spin": {"all_electron_a_in_HSE06_MHz": 640, "VASP's_error_percent": {"HSE06": -1, "r²SCAN": -5, "PBEsol": 0}}, "with pure p spin": {"all_electron_a_in_HSE06_MHz": -118, "VASP's_error_percent": {"HSE06": 4, "r²SCAN": 11, "PBEsol": -4}}, "VASP's_error_in_b_in_HSE06_percent": 0}}, "¹⁴N": {"I": "1", "γ/2π_MHz/T": 3.078, "Q_barn": 0.02044, "natural_abundance_percent": 99.632, "tests_on_radicals": {"with s-like spin": {"all_electron_a_in_HSE06_MHz": 127, "VASP's_error_percent": {"HSE06": 2, "r²SCAN": 13, "PBEsol": 5}}, "with pure p spin": {"all_electron_a_in_HSE06_MHz": 26.2, "VASP's_error_percent": {"HSE06": 6, "r²SCAN": 67, "PBEsol": 22}}, "VASP's_error_in_b_in_HSE06_percent": 3}}}, "about_the_shells": "No symmetry was imposed on the runs. The approximate point group has those of the crystal's operations that keep the nearby atoms within 0.07 Å (0.2 Å in a flexible network, if its bonds match), and the main spins and their couplings within 15%, in HSE06 or on a mesh if one was run. Spins and tensors are averaged over it, since the supercell and its k-point often have less symmetry than the defect. Where they split like nuclei by more than that, the group found is too low. A shell is the nuclei of one element that lie about as far from the defect's middle and whose principal values match within about 5% of the largest, by symmetry or by chance. Its values are their mean, and its place, neighbours and axis are those of one of them. Only the defect's own atoms, those with the most spin and the most strongly coupled are given, and none that lies nearly as close to the defect's image in the next cell. The values are for one frozen structure, whose spin can be gathered on fewer atoms than ESR finds. A real centre that hops or tunnels between like distortions shows their average, and one on another of the host's sites may differ.", "approximate_point_group": "Cs", "shells": [{"nucleus": "¹⁸⁷Re", "count": 1, "role": "the defect's own and the one with the most spin in HSE06", "place_Å": "0.00 0.00 0.00", "neighbours": "4 N at 1.85 to 1.89 Å", "spin_on_each_atom": {"HSE06": 0.669, "DD-PBE0": 0.667, "r²SCAN": 0.65, "PBEsol": 0.599, "PBEsol on the mesh": 0.599}, "spin_in_its_sphere_in_HSE06": {"s": 0.007, "p": -0.002, "d": 0.684}, "axial_b_MHz": {"HSE06": 188, "DD-PBE0": 188, "r²SCAN": 161, "PBEsol": 178, "PBEsol on the mesh": 181}, "axis_of_b_in_HSE06": "0.69 0.40 -0.61"}, {"nucleus": "²⁷Al", "count": 1, "place_Å": "-1.61 -0.93 -2.52", "from_the_nearest_atom_with_the_most_spin_Å": 3.13, "neighbours": "4 N at 1.85 to 1.99 Å", "spin_on_each_atom": {"HSE06": 0.012, "DD-PBE0": 0.013, "r²SCAN": 0.013, "PBEsol": 0.014, "PBEsol on the mesh": 0.014}, "spin_in_its_sphere_in_HSE06": {"s": 0.003, "p": 0.006, "d": 0.002}, "isotropic_a_MHz": {"HSE06": 27.9, "DD-PBE0": 28.3, "r²SCAN": 30.5, "PBEsol": 33.0, "PBEsol on the mesh": 33.2}, "axial_b_MHz": {"HSE06": 2.99, "DD-PBE0": 3.0, "r²SCAN": 2.98, "PBEsol": 3.11, "PBEsol on the mesh": 3.17}, "principal_values_in_HSE06_MHz": [33.9, 25.1, 24.7], "axis_of_b_in_HSE06": "0.12 0.07 0.99", "quadrupole_coupling_eQVzz/h_MHz": {"HSE06": 12.9, "DD-PBE0": 12.9, "r²SCAN": 12.4, "PBEsol": 12.4, "PBEsol on the mesh": 12.3}, "η_in_HSE06": 0.35}, {"nucleus": "²⁷Al", "count": 2, "place_Å": "1.54 -2.83 0.13", "from_the_nearest_atom_with_the_most_spin_Å": 3.22, "neighbours": "4 N at 1.84 to 1.98 Å", "spin_on_each_atom": {"HSE06": 0.01, "DD-PBE0": 0.01, "r²SCAN": 0.011, "PBEsol": 0.011, "PBEsol on the mesh": 0.011}, "spin_in_its_sphere_in_HSE06": {"s": 0.002, "p": 0.005, "d": 0.002}, "isotropic_a_MHz": {"HSE06": 18.1, "DD-PBE0": 18.3, "r²SCAN": 20.7, "PBEsol": 21.2, "PBEsol on the mesh": 20.8}, "axial_b_MHz": {"HSE06": 2.47, "DD-PBE0": 2.48, "r²SCAN": 2.52, "PBEsol": 2.59, "PBEsol on the mesh": 2.6}, "principal_values_in_HSE06_MHz": [23.1, 15.8, 15.5], "axis_of_b_in_HSE06": "-0.08 0.96 -0.28", "quadrupole_coupling_eQVzz/h_MHz": {"HSE06": 11.5, "DD-PBE0": 11.5, "r²SCAN": 11.0, "PBEsol": 11.0, "PBEsol on the mesh": 10.9}, "η_in_HSE06": 0.36}, {"nucleus": "²⁷Al", "count": 1, "place_Å": "-1.65 -0.95 2.61", "from_the_nearest_atom_with_the_most_spin_Å": 3.23, "neighbours": "4 N at 1.86 to 2.01 Å", "spin_on_each_atom": {"HSE06": 0.012, "DD-PBE0": 0.013, "r²SCAN": 0.013, "PBEsol": 0.015, "PBEsol on the mesh": 0.015}, "spin_in_its_sphere_in_HSE06": {"s": 0.002, "p": 0.007, "d": 0.002}, "isotropic_a_MHz": {"HSE06": 15.8, "DD-PBE0": 16.1, "r²SCAN": 19.4, "PBEsol": 19.4, "PBEsol on the mesh": 20.5}, "axial_b_MHz": {"HSE06": 3.23, "DD-PBE0": 3.25, "r²SCAN": 3.22, "PBEsol": 3.46, "PBEsol on the mesh": 3.46}, "principal_values_in_HSE06_MHz": [22.3, 12.8, 12.3], "axis_of_b_in_HSE06": "0.82 0.48 -0.31", "quadrupole_coupling_eQVzz/h_MHz": {"HSE06": 11.1, "DD-PBE0": 11.1, "r²SCAN": 10.6, "PBEsol": 10.6, "PBEsol on the mesh": 10.6}, "η_in_HSE06": 0.05}, {"nucleus": "²⁷Al", "count": 2, "place_Å": "-1.59 -2.80 0.12", "from_the_nearest_atom_with_the_most_spin_Å": 3.22, "neighbours": "4 N at 1.85 to 2.01 Å", "spin_on_each_atom": {"HSE06": 0.005, "DD-PBE0": 0.005, "r²SCAN": 0.005, "PBEsol": 0.006, "PBEsol on the mesh": 0.006}, "spin_in_its_sphere_in_HSE06": {"s": 0.001, "p": 0.002}, "isotropic_a_MHz": {"HSE06": 6.99, "DD-PBE0": 7.07, "r²SCAN": 8.07, "PBEsol": 8.61, "PBEsol on the mesh": 7.58}, "axial_b_MHz": {"HSE06": 1.13, "DD-PBE0": 1.14, "r²SCAN": 1.15, "PBEsol": 1.23, "PBEsol on the mesh": 1.23}, "principal_values_in_HSE06_MHz": [9.25, 6.08, 5.64], "axis_of_b_in_HSE06": "-0.01 1.00 -0.05", "quadrupole_coupling_eQVzz/h_MHz": {"HSE06": 12.0, "DD-PBE0": 12.0, "r²SCAN": 11.5, "PBEsol": 11.5, "PBEsol on the mesh": 11.5}, "η_in_HSE06": 0.33}, {"nucleus": "¹⁴N", "count": 1, "place_Å": "-1.57 -0.89 -0.53", "from_the_nearest_atom_with_the_most_spin_Å": 1.88, "neighbours": "1 Re at 1.88 Å and 3 Al at 1.99 to 2.01 Å", "spin_on_each_atom": {"HSE06": 0.077, "DD-PBE0": 0.077, "r²SCAN": 0.079, "PBEsol": 0.085, "PBEsol on the mesh": 0.086}, "spin_in_its_sphere_in_HSE06": {"s": 0.001, "p": 0.039}, "isotropic_a_MHz": {"HSE06": -0.44, "DD-PBE0": -0.51, "r²SCAN": 2.61, "PBEsol": -0.81, "PBEsol on the mesh": -0.81}, "core's_part_of_a_in_HSE06_MHz": -3.33, "axial_b_MHz": {"HSE06": 4.8, "DD-PBE0": 4.78, "r²SCAN": 4.63, "PBEsol": 4.4, "PBEsol on the mesh": 4.51}, "principal_values_in_HSE06_MHz": [9.16, -5.26, -5.23], "axis_of_b_in_HSE06": "-0.29 -0.17 0.94", "quadrupole_coupling_eQVzz/h_MHz": {"HSE06": -1.31, "DD-PBE0": -1.3, "r²SCAN": -1.28, "PBEsol": -1.12, "PBEsol on the mesh": -1.13}, "η_in_HSE06": 0.52}, {"nucleus": "¹⁴N", "count": 1, "place_Å": "-0.02 -0.01 1.89", "from_the_nearest_atom_with_the_most_spin_Å": 1.89, "neighbours": "1 Re at 1.89 Å and 3 Al at 2.01 to 2.02 Å", "spin_on_each_atom": {"HSE06": 0.076, "DD-PBE0": 0.077, "r²SCAN": 0.08, "PBEsol": 0.086, "PBEsol on the mesh": 0.086}, "spin_in_its_sphere_in_HSE06": {"p": 0.038}, "isotropic_a_MHz": {"HSE06": -0.95, "DD-PBE0": -1.01, "r²SCAN": 2.15, "PBEsol": -1.32, "PBEsol on the mesh": -1.34}, "core's_part_of_a_in_HSE06_MHz": -3.25, "axial_b_MHz": {"HSE06": 4.81, "DD-PBE0": 4.79, "r²SCAN": 4.63, "PBEsol": 4.39, "PBEsol on the mesh": 4.42}, "principal_values_in_HSE06_MHz": [8.68, -6.01, -5.51], "axis_of_b_in_HSE06": "0.87 0.50 -0.02", "quadrupole_coupling_eQVzz/h_MHz": {"HSE06": -1.25, "DD-PBE0": -1.24, "r²SCAN": -1.21, "PBEsol": -1.06, "PBEsol on the mesh": -1.05}, "η_in_HSE06": 0.41}, {"nucleus": "²⁷Al", "count": 2, "place_Å": "1.56 -0.93 -2.54", "from_the_nearest_atom_with_the_most_spin_Å": 3.12, "neighbours": "4 N at 1.84 to 2.06 Å", "spin_on_each_atom": {"HSE06": 0.003, "DD-PBE0": 0.003, "r²SCAN": 0.003, "PBEsol": 0.004, "PBEsol on the mesh": 0.003}, "spin_in_its_sphere_in_HSE06": {"p": 0.001}, "isotropic_a_MHz": {"HSE06": 6.46, "DD-PBE0": 6.52, "r²SCAN": 7.62, "PBEsol": 7.53, "PBEsol on the mesh": 7.3}, "axial_b_MHz": {"HSE06": 0.83, "DD-PBE0": 0.83, "r²SCAN": 0.83, "PBEsol": 0.87, "PBEsol on the mesh": 0.85}, "principal_values_in_HSE06_MHz": [8.13, 5.76, 5.5], "axis_of_b_in_HSE06": "-0.28 0.13 0.95", "quadrupole_coupling_eQVzz/h_MHz": {"HSE06": 17.1, "DD-PBE0": 17.1, "r²SCAN": 16.5, "PBEsol": 16.5, "PBEsol on the mesh": 16.4}, "η_in_HSE06": 0.27}], "agreement_between_methods": {"about": "Each is against HSE06. The overlap is 1 − Σ|s − s′|/Σ(|s| + |s′|) over all atoms, and is 1 where their spins are the same. The counts and the mean are over the shells above that have a principal value of 5 MHz or more in HSE06, and the mean is of the changes' sizes, in the principal value whose axis lies nearest to that of HSE06's largest. DD-PBE0 has nearly HSE06's share of exact exchange in this host, so their agreement is little test.", "DD-PBE0": {"overlap_of_the_atoms'_spins": 1.0, "shells_with_the_same_sign_of_a": "7 of 7", "same_strongest_shell": true, "mean_change_in_the_largest_principal_value_percent": 1}, "r²SCAN": {"overlap_of_the_atoms'_spins": 0.98, "shells_with_the_same_sign_of_a": "5 of 7", "same_strongest_shell": true, "mean_change_in_the_largest_principal_value_percent": 18}, "PBEsol": {"overlap_of_the_atoms'_spins": 0.93, "shells_with_the_same_sign_of_a": "7 of 7", "same_strongest_shell": true, "mean_change_in_the_largest_principal_value_percent": 15}}, "host_crystal": {"space_group": "P6_3mc", "primitive_cell_Å": ["3.1071 0.0000 0.0000", "-1.5536 2.6908 0.0000", "0.0000 0.0000 4.9789"], "supercell_matrix": [[-4, 0, 0], [1, -2, 2], [2, 5, 0]], "nearest_image_Å": 12.4}, "run_times": ["a rough start in PBEsol or PBEsol+U, an HSE06 relaxation, and the couplings in HSE06 and then in the three other methods, and in PBEsol on a mesh, in VASP (160 atoms): 21,931 s on 16 vCPUs (AMD EPYC)."]}